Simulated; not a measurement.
{"formula": "NaSc2I6", "space_group": "P-31c", "property": "electric field gradients and quadrupole couplings", "method": {"name": "r²SCAN+rVV10", "program": "dft", "known_error": "In our tests on 74 crystals, none a known magnet or with a U, 83 quadrupole couplings lay typically 10% from the measured ones, but small ones can be far off, and in four salts with nearly degenerate d orbitals Fe's Mössbauer splittings were mostly 1.6 to 3 times too large."}, "notes": ["The gradients are for atoms at rest. Vzz is the tensor's principal value of largest size. A coupling is the size of eQVzz/h, for the isotope's tabulated quadrupole moment Q (Stone, IAEA, INDC(NDS)-0833, 2021). A site's number counts its element's sites in the structure's order.", "Spin–orbit coupling is left out, which can move the gradients at and beside I. In our tests it moved some heavy elements' by next to nothing, and Bi's in Bi₂Se₃ by over half.", "The remaining notes are on the crystal's structure and ground state.", "Without a U, the gap in r²SCAN+rVV10 of a compound with moments on an open d shell can be several times too narrow.", "r²SCAN+rVV10 can choose the wrong magnetic order, or give one to a crystal that really has none."], "caution": "The crystal's structure or ground state is in some doubt; see the notes after the results.", "values": {"sites": {"Na": {"Vzz_1e21_V_per_m2": -0.016, "asymmetry": 0.0, "isotope": "23Na", "quadrupole_coupling_size_MHz": 0.041, "highest_NQR_line_MHz": 0.02}, "Sc1": {"Vzz_1e21_V_per_m2": -3.06, "asymmetry": 0.0, "isotope": "45Sc", "quadrupole_coupling_size_MHz": 16.3, "highest_NQR_line_MHz": 3.48}, "Sc2": {"Vzz_1e21_V_per_m2": -2.95, "asymmetry": 0.0, "isotope": "45Sc", "quadrupole_coupling_size_MHz": 15.7, "highest_NQR_line_MHz": 3.36}, "I": {"Vzz_1e21_V_per_m2": -17.9, "asymmetry": 0.53, "isotope": "127I", "quadrupole_coupling_size_MHz": 297, "highest_NQR_line_MHz": 85.0}}}, "structure": {"cell": {"a": 7.469, "c": 13.655}, "sites": [["Na", "2c", "1/3", "2/3", 0.25], ["Sc", "2a", 0, 0, 0.25], ["Sc", "2b", 0, 0, 0], ["I", "12i", 0.0154, 0.3248, 0.624]], "relaxed_in": "r²SCAN+rVV10", "starting_structure": "a calculated one from the Alexandria database"}, "ground_state": {"method": "r²SCAN+rVV10", "program": "dft", "energy_above_hull_meV_per_atom": 0, "magnetic_order": "antiferromagnetic"}, "notes_on_the_results": {"notes": ["By Löwdin's projections, I's p orbital along the axis of Vzz holds 1.89 electrons, and the two across it 1.77 each on average. These counts move charge from anions to cations, so they compare only between sites with like neighbours, and to about 0.03 electron. In our tests an imbalance of under 0.2 electron followed the gradient poorly.", "The gradients are those of the magnetic state, whose order, uneven filling of the orbitals or slight distortion can give a site a gradient or an asymmetry that the structure's symmetry forbids. Where it makes a site's atoms differ, the largest is given. Vzz runs from −17.9 to −16.5 at I. An NQR line leaves out the hyperfine field of that order, which would split it.", "The remaining notes are on the crystal's structure and ground state.", "In its magnetic order, a distortion shifts atoms by up to 0.07 Å, which is averaged out in the structure that is given."]}, "run_times": {"this_property": ["r²SCAN+rVV10 single point with electric field gradients (18 atoms, 75 k-points, spin-polarised): 84 s on 16 vCPUs (Intel Xeon).", "r²SCAN+rVV10 single point (18 atoms, 75 k-points, spin-polarised): 2.5 min on 16 vCPUs (Intel Xeon).", "Together these used 63 vCPU-minutes."]}}